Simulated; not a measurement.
{"formula": "K2NaIrF6", "space_group": "I4/m", "property": "spin–orbit splittings at the band edges", "method": {"name": "r²SCAN with spin–orbit coupling", "program": "dft", "known_error": "In our tests on 11 semiconductors with no atom heavier than tellurium, r²SCAN's split-off energies were typically 5% under the measured ones (in Carrier and Wei, arXiv:cond-mat/0403409), while its gaps are usually too narrow, and its spin splittings have had only one test against measurement (Sakano et al., arXiv:1205.3005)."}, "notes": ["The bands, and so the gap, were made self-consistent with spin–orbit coupling, with no atom moved.", "The crystal has an inversion, which with time reversal keeps every level twofold, so no band's spins are split.", "Coordinates of k are in the reciprocal axes of the conventional cell.", "The remaining notes are on the crystal's structure and ground state.", "In our tests on compounds of Rh, Ir, Pd, Pt or Au with oxygen or a halogen, the gap in r²SCAN was typically 30 to 50% narrower than HSE06's, which may itself be too wide.", "With spin–orbit coupling a gap in r²SCAN is usually too narrow, so it needn't be nearer the real one than the gap without."], "structure": {"cell": {"a": 5.887, "c": 8.456}, "sites": [["K", "4d", 0, 0.5, 0.25], ["Na", "2a", 0, 0, 0], ["Ir", "2b", 0, 0, 0.5], ["F", "4e", 0, 0, 0.2619], ["F", "8h", 0.2222, 0.3012, 0]], "relaxed_in": "r²SCAN", "starting_structure": "a calculated one from the Open Quantum Materials Database"}, "values": {"r²SCAN_gap_without_the_coupling_eV": 2.97, "r²SCAN_gap_with_the_coupling_eV": 2.67, "valence_top_at": "zone-boundary point k = (0, 0, 1)", "conduction_bottom_at": "zone-boundary point k = (0, 0, 1)", "valence_split_off_energy_eV": 0.75, "valence_spin_splitting_meV": 0, "valence_spin_splitting_coefficient_α_eV_Å": 0, "conduction_spin_splitting_meV": 0, "conduction_spin_splitting_coefficient_α_eV_Å": 0}, "ground_state": {"method": "r²SCAN", "program": "dft", "energy_above_hull_meV_per_atom": 0, "magnetic_order": "none"}, "notes_on_the_results": {"notes": ["Without the coupling, the valence edge at the zone-boundary point k = (0.5, 0.5, 0.5) has three levels within 101 meV. With it, the second pair of levels there lies 724 meV lower than the first, and the third 785 meV lower. That fits one threefold level which the crystal field has split, with a split-off energy of 750 meV, though the levels' orbitals weren't examined. The coupling has the reverse of its sign in p orbitals, so papers often give this energy a minus sign.", "Without the coupling, the conduction edge isn't a threefold level that lies clear of the other bands, so it gets no split-off energy."]}, "run_times": {"this_property": ["r²SCAN+SOC single point with band energies (10 atoms, 4×4×4 k-mesh, with a search for the band edges over many further k-points): 6 s on 16 vCPUs (Intel Xeon)."]}}